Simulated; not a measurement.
{"step": "CCHC* → CHC* + C*", "face": "Ru(10-11)", "about": "Part of a network of reactions for the thermal atomic layer deposition of Ru on itself. The slab was cut from the crystal at rev-vdW-DF2's lattice (a = 2.711, c = 4.276 Å), and is 6.5 Å thick, with its lowest 50% of atoms held. In rev-vdW-DF2 its surface energy is 10% above that of the lowest face that was tried, (0001). In rev-vdW-DF2's tests of this slab with Cl, CO and an adatom, a finer k-mesh than the energies' moved an energy of adsorption by up to 0.02 eV (1.0%), a wider cell (where the site was the same) by 0.008 eV (0.4%), and more held layers by 0.09 eV (4.8%), where the percentages are of those energies' mean size.", "method": "Plane-wave PAW DFT in our DFT code. rev-vdW-DF2 made the structures and vibrations, from starts that learned potentials proposed, and r²SCAN+rVV10, optB88-vdW and RPBE are single points on those structures. optB88-vdW is close kin to rev-vdW-DF2, so their agreement shows little, and RPBE has no dispersion, so it binds large fragments too weakly. A star marks what is adsorbed. Each fragment is alone in its cell on a clean face, where a film that grows is crowded and rough. Energies are electronic, with no zero-point energy unless they say so. The slab is Ru56, with its lowest 28 atoms held, in a cell of 0.93 nm² by 22.5 Å, with a dipole correction. Its k-mesh is 2×2 shifted for structures and 3×3 for energies, which are extrapolated from a Gaussian smearing of 0.2 eV. Each energy had a search for lower electronic states. rev-vdW-DF2's also tested for a magnet, and the other methods have spin only where it found one. Wavenumbers are with the slab held still, so by the reduced mass the stretch of a bond to one of its atoms is too low, by up to about half where that atom is much the lighter. Reactants and products are each at their lowest found, and apart, from runs that aren't among those timed here. Atoms count as bonded within 1.22 times the sum of their covalent radii plus 0.1 Å, and hollows of different stacking aren't told apart.", "search": "The learned potential PET-MAD began 18 scans and 40 guesses with the bonds half made, and refined the lowest, which it also tried at 24 other places. Another learned potential climbed from 32 copies of the lowest tops. DFT tried 1 of the lowest paths, and a lower one may exist. Moves between sites and conformers are taken to be faster than the step. One calculator jumped between all these structures, which is the likely cause of any warning on its trajectory's energy.", "known_errors": ["Against 15 barriers of small molecules on Ru, Rh, Ir and NiAl, derived from measurements (three are those of functionals that match molecular beams, one of them RPBE), the mean absolute error was 0.41 eV (46% of the mean size) in rev-vdW-DF2, 0.50 (55%) in r²SCAN+rVV10, 0.35 (39%) in optB88-vdW and 0.16 (18%) in RPBE. On average rev-vdW-DF2 put the 7 from the gas 0.56 eV (77%) too low, the 5 splittings on the surface 0.29 eV (31%) too low and the 3 recombinations 0.28 eV (22%) too high. In rev-vdW-DF2, 29 differences between them of over 0.2 eV (0.87 on average) were 58% off, and 86% had the right sign. So rev-vdW-DF2 missed our pass mark (0.2 eV and 25%, with differences under 50% off and 85% right in sign). RPBE met it. Trends between faces are barely tested. No measured case had a halogen, a precursor or a large ligand, or was on Mo or a silicide.", "A random 162 steps were searched again on PET-MAD alone, about three times as hard and from another seed. In rev-vdW-DF2 its top was over 0.1 eV lower (about 14% of a typical barrier) in 24, and that much higher in 11. Only 10 of the lower ones were converged saddles that lead to the products, and those were at most 0.5 eV lower.", "As a test of the program alone, VASP made r²SCAN+rVV10 single points on the same structures for 1099 steps of smaller fragments without spin. Its barriers differed from our DFT code's by a mean 0.004 eV (0.6% of their mean size), and by at most 0.03."], "outcome": "The top is a saddle that was converged on DFT's forces, with a negative curvature along its mode. DFT relaxations from its two sides gave the structures before and after it. Those could stop at 0.05 eV/Å, so either may be a shelf and no true minimum.", "top_above_the_reactants_eV": {"rev-vdW-DF2": 0.31, "r²SCAN+rVV10": 0.3, "optB88-vdW": 0.31, "RPBE": 0.32, "range": "0.02 eV, 6% of their mean size (0.01 eV without RPBE)"}, "reaction_energy_eV": {"rev-vdW-DF2": -0.81, "r²SCAN+rVV10": -0.95, "optB88-vdW": -0.78, "RPBE": -0.77, "range": "0.18 eV, 22% of their mean size (0.17 eV without RPBE)", "signs": "agree"}, "rates": {"about": "By transition-state theory, at kT/h over the highest in free energy of the top and the two sides, with no tunnelling, diffusion or count of equivalent paths. Where two fragments meet, a constant is per site, and is to be multiplied by both coverages. The adsorbate's atoms vibrate harmonically on a rigid slab, with imaginary modes and those under 50 cm⁻¹ raised to that, which understates the entropy of what is loosely bound.", "°C": [200, 300, 400], "forward": {"rev-vdW-DF2_zero_point_change_to_the_top_eV": -0.04, "rev-vdW-DF2_prefactor_over_the_top_at_300_°C_per_s": "9.0e+12", "log10_rate_constant_per_s": {"rev-vdW-DF2": [10.1, 10.6, 11.0], "r²SCAN+rVV10": [10.1, 10.7, 11.1], "optB88-vdW": [10.0, 10.6, 11.0], "RPBE": [10.0, 10.5, 10.9], "range": [0.1, 0.2, 0.2], "range_without_RPBE": [0.1, 0.1, 0.1]}}, "backward": {"rev-vdW-DF2_zero_point_change_to_the_top_eV": -0.01, "rev-vdW-DF2_prefactor_over_the_top_at_300_°C_per_s": "5.3e+12", "log10_rate_constant_per_s": {"rev-vdW-DF2": [1.0, 3.1, 4.5], "r²SCAN+rVV10": [-0.5, 1.8, 3.5], "optB88-vdW": [1.1, 3.2, 4.6], "RPBE": [1.3, 3.3, 4.7], "range": [1.8, 1.5, 1.2], "range_without_RPBE": [1.6, 1.4, 1.1]}}}, "in_rev-vdW-DF2": {"apart": {"CCHC*": "C to 4 Ru (×2); C to 2 Ru", "C*": "C to 5 Ru", "CHC*": "C to 4 Ru; C to 2 Ru"}, "along_the_path": {"before": {"eV_against_the_top_on_the_structures_mesh": -0.3, "parting_C1–C2_Å": 1.5, "bonded": "C to 4 Ru (×2); C to 2 Ru"}, "top": {"eV_against_the_top_on_the_structures_mesh": 0.0, "parting_C1–C2_Å": 1.91, "bonded": "C to 4 Ru (×2); C to 2 Ru"}, "after": {"eV_against_the_top_on_the_structures_mesh": -0.26, "parting_C1–C2_Å": 2.45, "bonded": "C to 5 Ru; C to 2 Ru; C to 4 Ru"}}, "at_the_top": {"bonds_to_the_slab_Å": {"C1–Ru(s)": [2.04, 2.05, 2.06, 2.08], "C2–Ru(s)": [2.15, 2.18], "C4–Ru(s)": [2.09, 2.11, 2.19, 2.23]}, "own_bonds_Å": {"C1–C2": 1.91, "C2–H3": 1.09, "C2–C4": 1.4}, "bader_charge_e": -1.23, "bader_charges_e": {"C1": -0.64, "C2": -0.23, "H3": 0.13, "C4": -0.49}, "work_function_eV": {"clean": 5.2, "with_it": 4.94}, "d_band_centre_of_the_bonded_atoms_when_clean_eV": -1.38, "largest_move_of_a_slab_atom_Å": 0.1, "wavenumbers_cm-1": "308i 303 342 370 401 446 486 493 670 947 1208 3120", "structure_Å": "C1 0.00 0.00 0.65; C2 0.15 1.65 1.61; H3 0.27 1.40 2.66; C4 0.02 2.85 0.91; Ru(s) 1.29 1.38 -0.20; Ru(s) 1.29 -1.34 -0.22; Ru(s) -1.40 -1.37 0.06; Ru(s) -1.39 1.38 0.10; Ru(s) 1.27 4.10 -0.23; Ru(s) -1.40 4.13 0.05"}}, "run_times": ["a search for a fragment's poses with the learned potential PET-MAD (60 atoms): 200 s on 16 vCPUs (AMD EPYC).", "a search for a step's saddles with the learned potential PET-MAD (60 atoms): 235 s on 16 vCPUs (AMD EPYC).", "rev-vdW-DF2 search for a saddle and its ends in our DFT code, with the learned potential PET-MAD choosing the steps (60 atoms): 299 s on 16 vCPUs (Intel Xeon).", "rev-vdW-DF2 relaxation of a slab in our DFT code (56 atoms): 27 s on 16 vCPUs (AMD EPYC).", "rev-vdW-DF2 single point on a slab in our DFT code, with a search for lower electronic states, 3 runs (56 to 60 atoms): 19 to 655 s each on 16 vCPUs (AMD EPYC, Intel Xeon).", "r²SCAN+rVV10 single point on a slab in our DFT code, with a search for lower electronic states, 2 runs (56 to 60 atoms): 134 to 226 s each on 16 vCPUs (AMD EPYC, Intel Xeon).", "optB88-vdW single point on a slab in our DFT code, with a search for lower electronic states, 2 runs (56 to 60 atoms): 45 to 115 s each on 16 vCPUs (AMD EPYC, Intel Xeon).", "RPBE single point on a slab in our DFT code, with a search for lower electronic states, 2 runs (56 to 60 atoms): 32 to 65 s each on 16 vCPUs (AMD EPYC, Intel Xeon).", "searches for saddles and their ends with a learned potential, and not DFT (60 atoms): 16 s on one shared H100.", "rev-vdW-DF2 force constants of an adsorbate by finite differences in our DFT code (60 atoms): 291 s on 16 vCPUs (Intel Xeon)."]}